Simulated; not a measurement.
{"formula": "Rh2CuSn", "space_group": "Fm-3m", "property": "relaxed structure and ground state", "method": {"name": "PBE0", "program": "dft", "in_general": "The crystal is relaxed with density functional theory in a plane-wave PAW code, using PBE0, a hybrid functional with a quarter of exact exchange, with spin. DFT starts from a learned potential's guess (PET-MAD or PET-OMat) where that lies near the starting structure, and from the starting structure too where the guess goes far. A few collinear magnetic orders are tried wherever a moment survives, and the relaxation keeps the starting symmetry unless such an order lowers it. All this is at 0 K, for perfectly ordered crystals, without zero-point energy, spin–orbit coupling, a Hubbard U or long-range dispersion forces. Here r²SCAN relaxes each crystal first and searches its magnetic orders. PBE0 then relaxes it again on a coarser k-mesh, and its energy is corrected to the usual mesh by the change that r²SCAN shows between the two. In HSE06, where we tested it, that leaves an error of about 2 meV per atom in an insulator, and up to 20 in a metal. Where both functionals give a crystal no moments and a gap of over 0.15 eV, and r²SCAN shows that the coarser mesh displaces its structure, that is corrected in the same way."}, "notes": ["PBE0 began from r²SCAN's result, and ran on a coarser k-mesh. Its energy is corrected to the usual mesh by the change that r²SCAN shows between the two, which in a metal leaves it uncertain by 5 to 20 meV per atom."], "structure": {"cell": {"a": 6.143}, "sites": [["Rh", "8c", 0.25, 0.25, 0.25], ["Cu", "4a", 0, 0, 0], ["Sn", "4b", 0.5, 0.5, 0.5]], "relaxed_in": "PBE0", "starting_structure": "a measured one from the Crystallography Open Database", "before_relaxation": {"space_group": "Fm-3m", "cell": {"a": 6.146}, "sites": [["Rh", "8c", 0.25, 0.25, 0.25], ["Cu", "4a", 0, 0, 0], ["Sn", "4b", 0.5, 0.5, 0.5]]}}, "values": {"volume_Å3_per_atom": 14.49, "density_g_per_cm3": 11.12, "formation_energy_eV_per_atom": -0.574, "band_gap_eV": 0.0, "magnetic_order": "none"}, "measured": ["Measured at an unlisted temperature: a = 6.146 Å (Suits, Solid State Communications 18, 423, 1976; COD 1525353). The relaxed volume is 0.1% smaller."], "notes_on_the_results": {"notes": ["Relaxed Rh₂CuSn: space group Fm-3m, 4 atoms in the primitive cell, 14.49 Å³ per atom, 11.12 g/cm³", "Neighbours: Rh has 4 Cu at 2.66 Å, 4 Sn at 2.66 Å and 6 Rh at 3.07 Å. Cu has 8 Rh at 2.66 Å and 6 Sn at 3.07 Å. Sn has 8 Rh at 2.66 Å and 6 Cu at 3.07 Å.", "Formation energy: −0.574 eV per atom, from fcc Rh (space group Fm-3m), fcc Cu (space group Fm-3m) and grey Sn (space group Fd-3m).", "Magnetism: no moments. No lower state with moments came from a search in r²SCAN, or from a start with high spins in PBE0.", "r²SCAN had relaxed the crystal to 14.56 Å³ per atom.", "Band gap (PBE0): none, so it is a metal."]}, "run_times": {"this_calculation": ["r²SCAN single point, 6 runs (4 atoms): from 4 s (7×7×7 k-mesh) to 7 s (15×15×15 k-mesh) on 4 vCPUs, summing to 36 s.", "r²SCAN relaxation, 2 runs (4 atoms, 4 steps): 4 s (9×9×9 k-mesh) and 17 s (15×15×15 k-mesh) on 4 vCPUs (AMD EPYC).", "PBE0 single point, 3 runs (4 atoms, 7×7×7 k-mesh): from 15 s to 54 s (spin-polarised) on 16 vCPUs (AMD EPYC), summing to 1.9 min.", "PBE0 relaxation (4 atoms, 7×7×7 k-mesh, 4 steps): 66 s on 16 vCPUs (AMD EPYC).", "Together these used 51 vCPU-minutes."]}}